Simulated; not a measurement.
{"series": "O K edges: added H atoms in amorphous In–Zn oxide (In:Zn = 1:3)", "what_changes": "the site", "about": "These values are gathered from the members' own records, and the series may have further members that aren't given here. A pair of members is compared in the methods that have both. The methods disagree on it if two put it in opposite orders, each by more than any stated margin, and it's otherwise too close to tell if one is within that margin. Signs are counted likewise. A percentage is null where the mean size is within the margin. Agreement between methods doesn't show that they're right.", "quantities": [{"quantity": "the edge of a hydroxyl's O at charge +1, in eV", "methods_and_checks": ["Plane-wave PAW DFT in VASP 6.6.1, with the potentials In_d, Ga_d_GW, Zn, O and H, at 450 eV, in a periodic amorphous cell of about 72 metal atoms, made self-consistent at the one k-point (¼, ¼, ¼). Each run begins with a rough one in PBEsol, which in a charged cell gives a BRMIX warning, as it starts from neutral atoms. Every run is a single point at a structure that r²SCAN relaxed in our DFT code, in a cell that a learned potential had quenched. A defect's structure is a minimum from a search about one site. It needn't be the lowest there, nor its charge the stable one. The cell has one defect for about 100 O, and a uniform background cancels any charge. Its O are matched to the perfect film's by the least movement, which also names any vacant site, and a distance from the defect is from the nearest of that site and its H. The O K edge is the absorption of X-rays by one O's 1s electron, in the dipole approximation, as the mean of three polarisations. The cell is made self-consistent, without spin, with a whole 1s electron or half of one taken from that O and from the cell, in the meta-GGA r²SCAN or LAK. With that density held, the empty levels are found at four special k-points. A line's energy is its level, plus the cost in total energy of the whole hole in the same functional, plus one constant for each method, which puts crystalline ZnO's highest peak at 537.6 eV, the median of seven published spectra, which span 1.1 eV. Lines are Gaussians, 1 eV wide at half height, and there are no vibrations or excitations of a second electron. Everything is for 528 to 548 eV. The edge is where the cross-section first reaches 0.25 Mb, the mean energy is weighted by it, and a peak is a maximum that stands out by 3% of the highest. An initial-state shift is the depth of r²SCAN's 1s level with no hole, less the mean in the perfect cell. For that, the levels of the half of the atoms that lie furthest from the defect are aligned with the perfect cell's. The O is the hydroxyl's, or at a vacancy the one within 4 Å whose level the vacancy changes most, up or down. It's compared with the O at the same site of the perfect film. A film's spectrum would be the mean over all its O. The initial-state shifts aren't corrected for the charged defect's periodic images or background. In, Ga and Zn count as bonded to O within 2.65, 2.35 and 2.5 Å, and to H within 2.45, 2.2 and 2.25, and H to O within 1.3. At three sites in r²SCAN with a whole hole, a 3×3×3 mesh in place of the four k-points changed the cross-section by 1% on average, and moved the edge and peaks by at most 0.1 eV, though a faint peak can come or go. No larger cell was tried, and no second code has repeated a spectrum. Six measured peaks of crystalline β-Ga₂O₃, In₂O₃ and Mg(OH)₂ were compared with our nearest ones. On the scale that we had fixed beforehand, from the highest peaks of ZnO and MgO, r²SCAN's with a whole hole were 1.0 eV off on average, or 30% of the peaks' spacing, which misses our bar of 15%. That matched different peaks of MgO, so after seeing the spectra we set the scale here on ZnO alone. On it the miss is 0.5 eV (15%) with a whole hole in either functional, which is no fresh test. Half a hole does as well on the oxides, but gives no separate first peak in the hydroxide. The heights weren't checked, and we found no measured spectrum of a film like these or of a defect."], "members": [{"member": "cell 1, site 129, O 144 (Zn3)", "r²SCAN, whole hole": 533.69, "r²SCAN, half a hole": 533.62, "LAK, whole hole": 533.75}, {"member": "cell 1, site 89, O 108 (Zn3)", "r²SCAN, whole hole": 533.44, "r²SCAN, half a hole": 533.83, "LAK, whole hole": 533.35}, {"member": "cell 1, site 91, O 132 (InZn)", "r²SCAN, whole hole": 532.9, "r²SCAN, half a hole": 532.76, "LAK, whole hole": 532.92}, {"member": "cell 1, site 94, O 130 (InZn)", "note": "Its form leaves a lasting rearrangement of the film. Its form lies over another that a wider search found at its site.", "r²SCAN, whole hole": 533.01, "r²SCAN, half a hole": 532.84, "LAK, whole hole": 533.1}, {"member": "cell 1, site 94, from a later search, O 130 (In2Zn)", "note": "Its form leaves a lasting rearrangement of the film.", "r²SCAN, whole hole": 533.17, "r²SCAN, half a hole": 533.01, "LAK, whole hole": 533.27}, {"member": "cell 2, site 113, O 85 (InZn2)", "r²SCAN, whole hole": 533.5, "r²SCAN, half a hole": 533.43, "LAK, whole hole": 533.57}, {"member": "cell 2, site 122, O 138 (Zn3)", "r²SCAN, whole hole": 533.67, "r²SCAN, half a hole": 533.63, "LAK, whole hole": 533.75}, {"member": "cell 2, site 130, O 118 (InZn2)", "note": "Its form lies over another that a wider search found at its site.", "r²SCAN, whole hole": 533.22, "r²SCAN, half a hole": 533.15, "LAK, whole hole": 533.28}, {"member": "cell 2, site 141, O 86 (Zn3)", "r²SCAN, whole hole": 533.46, "r²SCAN, half a hole": 533.58, "LAK, whole hole": 533.55}, {"member": "cell 3, site 102, O 135 (Zn3)", "note": "Its form leaves a lasting rearrangement of the film.", "r²SCAN, whole hole": 533.49}, {"member": "cell 3, site 128, O 129 (Zn3)", "note": "Its form lies over another that a wider search found at its site.", "r²SCAN, whole hole": 533.1, "r²SCAN, half a hole": 533.42, "LAK, whole hole": 533.06}, {"member": "cell 3, site 128, from a later search, O 129 (Zn3)", "note": "Its form leaves a lasting rearrangement of the film.", "r²SCAN, whole hole": 533.42, "r²SCAN, half a hole": 533.74, "LAK, whole hole": 533.35}, {"member": "cell 3, site 77, O 88 (In2Zn)", "note": "Its form leaves a lasting rearrangement of the film.", "r²SCAN, whole hole": 532.95, "r²SCAN, half a hole": 532.81, "LAK, whole hole": 533.06}, {"member": "cell 4, site 100, O 96 (InZn2)", "r²SCAN, whole hole": 533.46, "LAK, whole hole": 533.5}, {"member": "cell 4, site 120, O 131 (Zn3)", "note": "Its form leaves a lasting rearrangement of the film.", "r²SCAN, whole hole": 533.65, "r²SCAN, half a hole": 533.81, "LAK, whole hole": 533.67}, {"member": "cell 4, site 144, O 119 (Zn3)", "r²SCAN, whole hole": 533.9, "r²SCAN, half a hole": 534.03, "LAK, whole hole": 533.96}, {"member": "cell 4, site 77, O 130 (Zn3)", "note": "Its form leaves a lasting rearrangement of the film. Its form lies over another that a wider search found at its site.", "r²SCAN, whole hole": 533.83, "r²SCAN, half a hole": 533.83, "LAK, whole hole": 533.88}, {"member": "cell 4, site 77, from a later search, O 130 (Zn3)", "note": "Its form leaves a lasting rearrangement of the film.", "r²SCAN, whole hole": 533.62, "r²SCAN, half a hole": 533.58, "LAK, whole hole": 533.63}, {"member": "cell 5, site 112, O 139 (In2Zn)", "r²SCAN, half a hole": 533.58, "LAK, whole hole": 533.62}, {"member": "cell 5, site 138, O 101 (In2Zn)", "r²SCAN, whole hole": 533.08, "r²SCAN, half a hole": 532.98, "LAK, whole hole": 533.1}, {"member": "cell 5, site 72, O 143 (In2Zn)", "r²SCAN, whole hole": 533.17, "r²SCAN, half a hole": 533.1, "LAK, whole hole": 533.24}, {"member": "cell 5, site 93, O 104 (In2Zn)", "r²SCAN, whole hole": 533.49, "r²SCAN, half a hole": 533.49, "LAK, whole hole": 533.56}, {"member": "cell 6, site 104, O 98 (InZn)", "note": "Its form leaves a lasting rearrangement of the film. Its form lies over another that a wider search found at its site.", "r²SCAN, whole hole": 533.15, "r²SCAN, half a hole": 533.11, "LAK, whole hole": 533.22}, {"member": "cell 6, site 104, from a later search, O 98 (InZn)", "note": "Its form leaves a lasting rearrangement of the film.", "r²SCAN, whole hole": 533.2, "r²SCAN, half a hole": 533.19, "LAK, whole hole": 533.28}, {"member": "cell 6, site 133, O 87 (InZn2)", "note": "Its form leaves a lasting rearrangement of the film.", "r²SCAN, whole hole": 533.42, "r²SCAN, half a hole": 533.36, "LAK, whole hole": 533.44}, {"member": "cell 6, site 146, O 150 (InZn2)", "r²SCAN, half a hole": 533.7, "LAK, whole hole": 533.67}, {"member": "cell 6, site 74, O 85 (InZn2)"}, {"member": "cell 7, site 129, O 142 (Zn3)", "r²SCAN, whole hole": 533.74, "r²SCAN, half a hole": 533.98, "LAK, whole hole": 533.73}, {"member": "cell 7, site 131, O 86 (In3)", "note": "Its form lies over another that a wider search found at its site.", "r²SCAN, half a hole": 533.66, "LAK, whole hole": 533.67}, {"member": "cell 7, site 83, O 76 (InZn2)", "r²SCAN, whole hole": 533.43, "r²SCAN, half a hole": 534.01, "LAK, whole hole": 533.14}, {"member": "cell 7, site 93, O 109 (InZn2)", "note": "Its form lies over another that a wider search found at its site.", "r²SCAN, whole hole": 533.19, "r²SCAN, half a hole": 533.07, "LAK, whole hole": 533.29}]}, {"quantity": "the mean energy of a hydroxyl's O at charge +1, in eV", "methods_and_checks": ["Plane-wave PAW DFT in VASP 6.6.1, with the potentials In_d, Ga_d_GW, Zn, O and H, at 450 eV, in a periodic amorphous cell of about 72 metal atoms, made self-consistent at the one k-point (¼, ¼, ¼). Each run begins with a rough one in PBEsol, which in a charged cell gives a BRMIX warning, as it starts from neutral atoms. Every run is a single point at a structure that r²SCAN relaxed in our DFT code, in a cell that a learned potential had quenched. A defect's structure is a minimum from a search about one site. It needn't be the lowest there, nor its charge the stable one. The cell has one defect for about 100 O, and a uniform background cancels any charge. Its O are matched to the perfect film's by the least movement, which also names any vacant site, and a distance from the defect is from the nearest of that site and its H. The O K edge is the absorption of X-rays by one O's 1s electron, in the dipole approximation, as the mean of three polarisations. The cell is made self-consistent, without spin, with a whole 1s electron or half of one taken from that O and from the cell, in the meta-GGA r²SCAN or LAK. With that density held, the empty levels are found at four special k-points. A line's energy is its level, plus the cost in total energy of the whole hole in the same functional, plus one constant for each method, which puts crystalline ZnO's highest peak at 537.6 eV, the median of seven published spectra, which span 1.1 eV. Lines are Gaussians, 1 eV wide at half height, and there are no vibrations or excitations of a second electron. Everything is for 528 to 548 eV. The edge is where the cross-section first reaches 0.25 Mb, the mean energy is weighted by it, and a peak is a maximum that stands out by 3% of the highest. An initial-state shift is the depth of r²SCAN's 1s level with no hole, less the mean in the perfect cell. For that, the levels of the half of the atoms that lie furthest from the defect are aligned with the perfect cell's. The O is the hydroxyl's, or at a vacancy the one within 4 Å whose level the vacancy changes most, up or down. It's compared with the O at the same site of the perfect film. A film's spectrum would be the mean over all its O. The initial-state shifts aren't corrected for the charged defect's periodic images or background. In, Ga and Zn count as bonded to O within 2.65, 2.35 and 2.5 Å, and to H within 2.45, 2.2 and 2.25, and H to O within 1.3. At three sites in r²SCAN with a whole hole, a 3×3×3 mesh in place of the four k-points changed the cross-section by 1% on average, and moved the edge and peaks by at most 0.1 eV, though a faint peak can come or go. No larger cell was tried, and no second code has repeated a spectrum. Six measured peaks of crystalline β-Ga₂O₃, In₂O₃ and Mg(OH)₂ were compared with our nearest ones. On the scale that we had fixed beforehand, from the highest peaks of ZnO and MgO, r²SCAN's with a whole hole were 1.0 eV off on average, or 30% of the peaks' spacing, which misses our bar of 15%. That matched different peaks of MgO, so after seeing the spectra we set the scale here on ZnO alone. On it the miss is 0.5 eV (15%) with a whole hole in either functional, which is no fresh test. Half a hole does as well on the oxides, but gives no separate first peak in the hydroxide. The heights weren't checked, and we found no measured spectrum of a film like these or of a defect."], "members": [{"member": "cell 1, site 129, O 144 (Zn3)", "r²SCAN, whole hole": 540.07, "r²SCAN, half a hole": 540.67, "LAK, whole hole": 540.07}, {"member": "cell 1, site 89, O 108 (Zn3)", "r²SCAN, whole hole": 539.18, "r²SCAN, half a hole": 539.91, "LAK, whole hole": 539.11}, {"member": "cell 1, site 91, O 132 (InZn)", "r²SCAN, whole hole": 539.16, "r²SCAN, half a hole": 539.76, "LAK, whole hole": 539.16}, {"member": "cell 1, site 94, O 130 (InZn)", "note": "Its form leaves a lasting rearrangement of the film. Its form lies over another that a wider search found at its site.", "r²SCAN, whole hole": 539.53, "r²SCAN, half a hole": 540.12, "LAK, whole hole": 539.56}, {"member": "cell 1, site 94, from a later search, O 130 (In2Zn)", "note": "Its form leaves a lasting rearrangement of the film.", "r²SCAN, whole hole": 539.47, "r²SCAN, half a hole": 540.03, "LAK, whole hole": 539.49}, {"member": "cell 2, site 113, O 85 (InZn2)", "r²SCAN, whole hole": 539.34, "r²SCAN, half a hole": 539.93, "LAK, whole hole": 539.34}, {"member": "cell 2, site 122, O 138 (Zn3)", "r²SCAN, whole hole": 539.49, "r²SCAN, half a hole": 540.16, "LAK, whole hole": 539.51}, {"member": "cell 2, site 130, O 118 (InZn2)", "note": "Its form lies over another that a wider search found at its site.", "r²SCAN, whole hole": 538.8, "r²SCAN, half a hole": 539.35, "LAK, whole hole": 538.81}, {"member": "cell 2, site 141, O 86 (Zn3)", "r²SCAN, whole hole": 539.35, "r²SCAN, half a hole": 539.98, "LAK, whole hole": 539.38}, {"member": "cell 3, site 102, O 135 (Zn3)", "note": "Its form leaves a lasting rearrangement of the film.", "r²SCAN, whole hole": 539.38, "r²SCAN, half a hole": 539.98, "LAK, whole hole": 539.38}, {"member": "cell 3, site 128, O 129 (Zn3)", "note": "Its form lies over another that a wider search found at its site.", "r²SCAN, whole hole": 539.42, "r²SCAN, half a hole": 540.09, "LAK, whole hole": 539.37}, {"member": "cell 3, site 128, from a later search, O 129 (Zn3)", "note": "Its form leaves a lasting rearrangement of the film.", "r²SCAN, whole hole": 539.22, "r²SCAN, half a hole": 539.94, "LAK, whole hole": 539.19}, {"member": "cell 3, site 77, O 88 (In2Zn)", "note": "Its form leaves a lasting rearrangement of the film.", "r²SCAN, whole hole": 539.38, "r²SCAN, half a hole": 539.9, "LAK, whole hole": 539.43}, {"member": "cell 4, site 100, O 96 (InZn2)", "r²SCAN, whole hole": 539.25, "r²SCAN, half a hole": 539.83, "LAK, whole hole": 539.22}, {"member": "cell 4, site 120, O 131 (Zn3)", "note": "Its form leaves a lasting rearrangement of the film.", "r²SCAN, whole hole": 539.47, "r²SCAN, half a hole": 540.08, "LAK, whole hole": 539.47}, {"member": "cell 4, site 144, O 119 (Zn3)", "r²SCAN, whole hole": 539.64, "r²SCAN, half a hole": 540.26, "LAK, whole hole": 539.61}, {"member": "cell 4, site 77, O 130 (Zn3)", "note": "Its form leaves a lasting rearrangement of the film. Its form lies over another that a wider search found at its site.", "r²SCAN, whole hole": 539.56, "r²SCAN, half a hole": 540.2, "LAK, whole hole": 539.55}, {"member": "cell 4, site 77, from a later search, O 130 (Zn3)", "note": "Its form leaves a lasting rearrangement of the film.", "r²SCAN, whole hole": 539.84, "r²SCAN, half a hole": 540.43, "LAK, whole hole": 539.83}, {"member": "cell 5, site 112, O 139 (In2Zn)", "r²SCAN, whole hole": 539.24, "r²SCAN, half a hole": 539.81, "LAK, whole hole": 539.25}, {"member": "cell 5, site 138, O 101 (In2Zn)", "r²SCAN, whole hole": 539.88, "r²SCAN, half a hole": 540.39, "LAK, whole hole": 539.91}, {"member": "cell 5, site 72, O 143 (In2Zn)", "r²SCAN, whole hole": 539.32, "r²SCAN, half a hole": 539.9, "LAK, whole hole": 539.35}, {"member": "cell 5, site 93, O 104 (In2Zn)", "r²SCAN, whole hole": 539.02, "r²SCAN, half a hole": 539.61, "LAK, whole hole": 539.0}, {"member": "cell 6, site 104, O 98 (InZn)", "note": "Its form leaves a lasting rearrangement of the film. Its form lies over another that a wider search found at its site.", "r²SCAN, whole hole": 539.62, "r²SCAN, half a hole": 540.24, "LAK, whole hole": 539.61}, {"member": "cell 6, site 104, from a later search, O 98 (InZn)", "note": "Its form leaves a lasting rearrangement of the film.", "r²SCAN, whole hole": 539.61, "r²SCAN, half a hole": 540.22, "LAK, whole hole": 539.61}, {"member": "cell 6, site 133, O 87 (InZn2)", "note": "Its form leaves a lasting rearrangement of the film.", "r²SCAN, whole hole": 539.7, "r²SCAN, half a hole": 540.32, "LAK, whole hole": 539.69}, {"member": "cell 6, site 146, O 150 (InZn2)", "r²SCAN, whole hole": 539.22, "r²SCAN, half a hole": 539.94, "LAK, whole hole": 539.22}, {"member": "cell 6, site 74, O 85 (InZn2)"}, {"member": "cell 7, site 129, O 142 (Zn3)", "r²SCAN, whole hole": 539.68, "r²SCAN, half a hole": 540.33, "LAK, whole hole": 539.65}, {"member": "cell 7, site 131, O 86 (In3)", "note": "Its form lies over another that a wider search found at its site.", "r²SCAN, half a hole": 540.07, "LAK, whole hole": 539.48}, {"member": "cell 7, site 83, O 76 (InZn2)", "r²SCAN, whole hole": 539.32, "r²SCAN, half a hole": 540.07, "LAK, whole hole": 539.24}, {"member": "cell 7, site 93, O 109 (InZn2)", "note": "Its form lies over another that a wider search found at its site.", "r²SCAN, whole hole": 539.34, "r²SCAN, half a hole": 539.89, "LAK, whole hole": 539.36}]}, {"quantity": "the change from the perfect film in the edge of a hydroxyl's O at charge +1, in eV", "methods_and_checks": ["Plane-wave PAW DFT in VASP 6.6.1, with the potentials In_d, Ga_d_GW, Zn, O and H, at 450 eV, in a periodic amorphous cell of about 72 metal atoms, made self-consistent at the one k-point (¼, ¼, ¼). Each run begins with a rough one in PBEsol, which in a charged cell gives a BRMIX warning, as it starts from neutral atoms. Every run is a single point at a structure that r²SCAN relaxed in our DFT code, in a cell that a learned potential had quenched. A defect's structure is a minimum from a search about one site. It needn't be the lowest there, nor its charge the stable one. The cell has one defect for about 100 O, and a uniform background cancels any charge. Its O are matched to the perfect film's by the least movement, which also names any vacant site, and a distance from the defect is from the nearest of that site and its H. The O K edge is the absorption of X-rays by one O's 1s electron, in the dipole approximation, as the mean of three polarisations. The cell is made self-consistent, without spin, with a whole 1s electron or half of one taken from that O and from the cell, in the meta-GGA r²SCAN or LAK. With that density held, the empty levels are found at four special k-points. A line's energy is its level, plus the cost in total energy of the whole hole in the same functional, plus one constant for each method, which puts crystalline ZnO's highest peak at 537.6 eV, the median of seven published spectra, which span 1.1 eV. Lines are Gaussians, 1 eV wide at half height, and there are no vibrations or excitations of a second electron. Everything is for 528 to 548 eV. The edge is where the cross-section first reaches 0.25 Mb, the mean energy is weighted by it, and a peak is a maximum that stands out by 3% of the highest. An initial-state shift is the depth of r²SCAN's 1s level with no hole, less the mean in the perfect cell. For that, the levels of the half of the atoms that lie furthest from the defect are aligned with the perfect cell's. The O is the hydroxyl's, or at a vacancy the one within 4 Å whose level the vacancy changes most, up or down. It's compared with the O at the same site of the perfect film. A film's spectrum would be the mean over all its O. The initial-state shifts aren't corrected for the charged defect's periodic images or background. In, Ga and Zn count as bonded to O within 2.65, 2.35 and 2.5 Å, and to H within 2.45, 2.2 and 2.25, and H to O within 1.3. At three sites in r²SCAN with a whole hole, a 3×3×3 mesh in place of the four k-points changed the cross-section by 1% on average, and moved the edge and peaks by at most 0.1 eV, though a faint peak can come or go. No larger cell was tried, and no second code has repeated a spectrum. Six measured peaks of crystalline β-Ga₂O₃, In₂O₃ and Mg(OH)₂ were compared with our nearest ones. On the scale that we had fixed beforehand, from the highest peaks of ZnO and MgO, r²SCAN's with a whole hole were 1.0 eV off on average, or 30% of the peaks' spacing, which misses our bar of 15%. That matched different peaks of MgO, so after seeing the spectra we set the scale here on ZnO alone. On it the miss is 0.5 eV (15%) with a whole hole in either functional, which is no fresh test. Half a hole does as well on the oxides, but gives no separate first peak in the hydroxide. The heights weren't checked, and we found no measured spectrum of a film like these or of a defect."], "members": [{"member": "cell 1, site 129, O 144 (Zn3)", "r²SCAN, half a hole": 1.98, "LAK, whole hole": 1.91}, {"member": "cell 1, site 89, O 108 (Zn3)", "r²SCAN, whole hole": 1.84, "r²SCAN, half a hole": 2.38, "LAK, whole hole": 1.8}, {"member": "cell 1, site 91, O 132 (InZn)", "r²SCAN, whole hole": 1.6, "r²SCAN, half a hole": 1.74, "LAK, whole hole": 1.71}, {"member": "cell 1, site 94, O 130 (InZn)", "note": "Its form leaves a lasting rearrangement of the film. Its form lies over another that a wider search found at its site.", "r²SCAN, whole hole": 1.26, "r²SCAN, half a hole": 1.36, "LAK, whole hole": 1.36}, {"member": "cell 1, site 94, from a later search, O 130 (In2Zn)", "note": "Its form leaves a lasting rearrangement of the film.", "r²SCAN, whole hole": 1.42, "r²SCAN, half a hole": 1.53, "LAK, whole hole": 1.54}, {"member": "cell 2, site 113, O 85 (InZn2)", "r²SCAN, whole hole": 1.84, "LAK, whole hole": 2.0}, {"member": "cell 2, site 122, O 138 (Zn3)", "r²SCAN, whole hole": 1.76, "r²SCAN, half a hole": 1.94, "LAK, whole hole": 1.9}, {"member": "cell 2, site 130, O 118 (InZn2)", "note": "Its form lies over another that a wider search found at its site.", "r²SCAN, whole hole": 1.76, "r²SCAN, half a hole": 1.91, "LAK, whole hole": 1.89}, {"member": "cell 2, site 141, O 86 (Zn3)", "r²SCAN, whole hole": 1.6, "r²SCAN, half a hole": 1.93, "LAK, whole hole": 1.75}, {"member": "cell 3, site 102, O 135 (Zn3)", "note": "Its form leaves a lasting rearrangement of the film.", "r²SCAN, whole hole": 1.74, "r²SCAN, half a hole": 1.84, "LAK, whole hole": 1.93}, {"member": "cell 3, site 128, O 129 (Zn3)", "note": "Its form lies over another that a wider search found at its site.", "r²SCAN, whole hole": 1.56, "r²SCAN, half a hole": 2.11, "LAK, whole hole": 1.64}, {"member": "cell 3, site 128, from a later search, O 129 (Zn3)", "note": "Its form leaves a lasting rearrangement of the film.", "r²SCAN, half a hole": 2.42, "LAK, whole hole": 1.93}, {"member": "cell 3, site 77, O 88 (In2Zn)", "note": "Its form leaves a lasting rearrangement of the film.", "r²SCAN, whole hole": 1.1, "LAK, whole hole": 1.26}, {"member": "cell 4, site 100, O 96 (InZn2)", "r²SCAN, half a hole": 2.21, "LAK, whole hole": 1.95}, {"member": "cell 4, site 120, O 131 (Zn3)", "note": "Its form leaves a lasting rearrangement of the film.", "r²SCAN, whole hole": 1.94, "r²SCAN, half a hole": 2.25, "LAK, whole hole": 2.08}, {"member": "cell 4, site 144, O 119 (Zn3)", "r²SCAN, whole hole": 1.94, "r²SCAN, half a hole": 2.26, "LAK, whole hole": 2.06}, {"member": "cell 4, site 77, O 130 (Zn3)", "note": "Its form leaves a lasting rearrangement of the film. Its form lies over another that a wider search found at its site.", "r²SCAN, whole hole": 1.54, "r²SCAN, half a hole": 1.66, "LAK, whole hole": 1.66}, {"member": "cell 4, site 77, from a later search, O 130 (Zn3)", "note": "Its form leaves a lasting rearrangement of the film.", "r²SCAN, whole hole": 1.32, "r²SCAN, half a hole": 1.4, "LAK, whole hole": 1.41}, {"member": "cell 5, site 112, O 139 (In2Zn)", "r²SCAN, whole hole": 1.78, "r²SCAN, half a hole": 1.94, "LAK, whole hole": 1.91}, {"member": "cell 5, site 138, O 101 (In2Zn)", "r²SCAN, whole hole": 1.63, "r²SCAN, half a hole": 1.72, "LAK, whole hole": 1.72}, {"member": "cell 5, site 72, O 143 (In2Zn)", "r²SCAN, whole hole": 1.66, "r²SCAN, half a hole": 1.79, "LAK, whole hole": 1.78}, {"member": "cell 5, site 93, O 104 (In2Zn)", "r²SCAN, whole hole": 2.04, "r²SCAN, half a hole": 2.26, "LAK, whole hole": 2.13}, {"member": "cell 6, site 104, O 98 (InZn)", "note": "Its form leaves a lasting rearrangement of the film. Its form lies over another that a wider search found at its site.", "r²SCAN, whole hole": 1.8, "r²SCAN, half a hole": 2.0, "LAK, whole hole": 1.92}, {"member": "cell 6, site 104, from a later search, O 98 (InZn)", "note": "Its form leaves a lasting rearrangement of the film.", "r²SCAN, whole hole": 1.85, "r²SCAN, half a hole": 2.07, "LAK, whole hole": 1.98}, {"member": "cell 6, site 133, O 87 (InZn2)", "note": "Its form leaves a lasting rearrangement of the film.", "r²SCAN, whole hole": 1.61, "r²SCAN, half a hole": 1.77, "LAK, whole hole": 1.72}, {"member": "cell 6, site 146, O 150 (InZn2)", "r²SCAN, whole hole": 2.24, "r²SCAN, half a hole": 2.54, "LAK, whole hole": 2.34}, {"member": "cell 6, site 74, O 85 (InZn2)"}, {"member": "cell 7, site 129, O 142 (Zn3)", "r²SCAN, whole hole": 1.68, "r²SCAN, half a hole": 2.08, "LAK, whole hole": 1.74}, {"member": "cell 7, site 131, O 86 (In3)", "note": "Its form lies over another that a wider search found at its site.", "r²SCAN, whole hole": 2.2, "r²SCAN, half a hole": 2.49, "LAK, whole hole": 2.26}, {"member": "cell 7, site 83, O 76 (InZn2)", "r²SCAN, whole hole": 1.7, "r²SCAN, half a hole": 2.39, "LAK, whole hole": 1.48}, {"member": "cell 7, site 93, O 109 (InZn2)", "note": "Its form lies over another that a wider search found at its site.", "r²SCAN, whole hole": 1.59, "r²SCAN, half a hole": 1.65, "LAK, whole hole": 1.74}]}, {"quantity": "the change from the perfect film in the mean energy of a hydroxyl's O at charge +1, in eV", "methods_and_checks": ["Plane-wave PAW DFT in VASP 6.6.1, with the potentials In_d, Ga_d_GW, Zn, O and H, at 450 eV, in a periodic amorphous cell of about 72 metal atoms, made self-consistent at the one k-point (¼, ¼, ¼). Each run begins with a rough one in PBEsol, which in a charged cell gives a BRMIX warning, as it starts from neutral atoms. Every run is a single point at a structure that r²SCAN relaxed in our DFT code, in a cell that a learned potential had quenched. A defect's structure is a minimum from a search about one site. It needn't be the lowest there, nor its charge the stable one. The cell has one defect for about 100 O, and a uniform background cancels any charge. Its O are matched to the perfect film's by the least movement, which also names any vacant site, and a distance from the defect is from the nearest of that site and its H. The O K edge is the absorption of X-rays by one O's 1s electron, in the dipole approximation, as the mean of three polarisations. The cell is made self-consistent, without spin, with a whole 1s electron or half of one taken from that O and from the cell, in the meta-GGA r²SCAN or LAK. With that density held, the empty levels are found at four special k-points. A line's energy is its level, plus the cost in total energy of the whole hole in the same functional, plus one constant for each method, which puts crystalline ZnO's highest peak at 537.6 eV, the median of seven published spectra, which span 1.1 eV. Lines are Gaussians, 1 eV wide at half height, and there are no vibrations or excitations of a second electron. Everything is for 528 to 548 eV. The edge is where the cross-section first reaches 0.25 Mb, the mean energy is weighted by it, and a peak is a maximum that stands out by 3% of the highest. An initial-state shift is the depth of r²SCAN's 1s level with no hole, less the mean in the perfect cell. For that, the levels of the half of the atoms that lie furthest from the defect are aligned with the perfect cell's. The O is the hydroxyl's, or at a vacancy the one within 4 Å whose level the vacancy changes most, up or down. It's compared with the O at the same site of the perfect film. A film's spectrum would be the mean over all its O. The initial-state shifts aren't corrected for the charged defect's periodic images or background. In, Ga and Zn count as bonded to O within 2.65, 2.35 and 2.5 Å, and to H within 2.45, 2.2 and 2.25, and H to O within 1.3. At three sites in r²SCAN with a whole hole, a 3×3×3 mesh in place of the four k-points changed the cross-section by 1% on average, and moved the edge and peaks by at most 0.1 eV, though a faint peak can come or go. No larger cell was tried, and no second code has repeated a spectrum. Six measured peaks of crystalline β-Ga₂O₃, In₂O₃ and Mg(OH)₂ were compared with our nearest ones. On the scale that we had fixed beforehand, from the highest peaks of ZnO and MgO, r²SCAN's with a whole hole were 1.0 eV off on average, or 30% of the peaks' spacing, which misses our bar of 15%. That matched different peaks of MgO, so after seeing the spectra we set the scale here on ZnO alone. On it the miss is 0.5 eV (15%) with a whole hole in either functional, which is no fresh test. Half a hole does as well on the oxides, but gives no separate first peak in the hydroxide. The heights weren't checked, and we found no measured spectrum of a film like these or of a defect."], "members": [{"member": "cell 1, site 129, O 144 (Zn3)", "r²SCAN, whole hole": 1.19, "r²SCAN, half a hole": 1.64, "LAK, whole hole": 1.23}, {"member": "cell 1, site 89, O 108 (Zn3)", "r²SCAN, whole hole": 0.44, "r²SCAN, half a hole": 1.03, "LAK, whole hole": 0.43}, {"member": "cell 1, site 91, O 132 (InZn)", "r²SCAN, whole hole": 0.77, "r²SCAN, half a hole": 1.22, "LAK, whole hole": 0.84}, {"member": "cell 1, site 94, O 130 (InZn)", "note": "Its form leaves a lasting rearrangement of the film. Its form lies over another that a wider search found at its site.", "r²SCAN, whole hole": 1.33, "r²SCAN, half a hole": 1.74, "LAK, whole hole": 1.36}, {"member": "cell 1, site 94, from a later search, O 130 (In2Zn)", "note": "Its form leaves a lasting rearrangement of the film.", "r²SCAN, whole hole": 1.28, "r²SCAN, half a hole": 1.65, "LAK, whole hole": 1.3}, {"member": "cell 2, site 113, O 85 (InZn2)", "r²SCAN, whole hole": 0.81, "r²SCAN, half a hole": 1.24, "LAK, whole hole": 0.86}, {"member": "cell 2, site 122, O 138 (Zn3)", "r²SCAN, whole hole": 1.16, "r²SCAN, half a hole": 1.65, "LAK, whole hole": 1.23}, {"member": "cell 2, site 130, O 118 (InZn2)", "note": "Its form lies over another that a wider search found at its site.", "r²SCAN, whole hole": 0.65, "LAK, whole hole": 0.69}, {"member": "cell 2, site 141, O 86 (Zn3)", "r²SCAN, whole hole": 0.96, "r²SCAN, half a hole": 1.38, "LAK, whole hole": 1.03}, {"member": "cell 3, site 102, O 135 (Zn3)", "note": "Its form leaves a lasting rearrangement of the film.", "r²SCAN, whole hole": 0.81, "r²SCAN, half a hole": 1.19, "LAK, whole hole": 0.85}, {"member": "cell 3, site 128, O 129 (Zn3)", "note": "Its form lies over another that a wider search found at its site.", "r²SCAN, whole hole": 0.65, "r²SCAN, half a hole": 1.13, "LAK, whole hole": 0.66}, {"member": "cell 3, site 128, from a later search, O 129 (Zn3)", "note": "Its form leaves a lasting rearrangement of the film.", "r²SCAN, whole hole": 0.46, "r²SCAN, half a hole": 0.99, "LAK, whole hole": 0.48}, {"member": "cell 3, site 77, O 88 (In2Zn)", "note": "Its form leaves a lasting rearrangement of the film.", "r²SCAN, whole hole": 0.71, "r²SCAN, half a hole": 0.96, "LAK, whole hole": 0.78}, {"member": "cell 4, site 100, O 96 (InZn2)", "r²SCAN, whole hole": 0.67, "LAK, whole hole": 0.67}, {"member": "cell 4, site 120, O 131 (Zn3)", "note": "Its form leaves a lasting rearrangement of the film.", "r²SCAN, whole hole": 0.94, "r²SCAN, half a hole": 1.37, "LAK, whole hole": 0.98}, {"member": "cell 4, site 144, O 119 (Zn3)", "r²SCAN, whole hole": 1.25, "r²SCAN, half a hole": 1.73, "LAK, whole hole": 1.27}, {"member": "cell 4, site 77, O 130 (Zn3)", "note": "Its form leaves a lasting rearrangement of the film. Its form lies over another that a wider search found at its site.", "r²SCAN, whole hole": 0.99, "r²SCAN, half a hole": 1.39, "LAK, whole hole": 1.04}, {"member": "cell 4, site 77, from a later search, O 130 (Zn3)", "note": "Its form leaves a lasting rearrangement of the film.", "r²SCAN, whole hole": 1.27, "r²SCAN, half a hole": 1.62, "LAK, whole hole": 1.32}, {"member": "cell 5, site 112, O 139 (In2Zn)", "r²SCAN, whole hole": 1.18, "r²SCAN, half a hole": 1.59, "LAK, whole hole": 1.21}, {"member": "cell 5, site 138, O 101 (In2Zn)", "r²SCAN, whole hole": 1.37, "r²SCAN, half a hole": 1.75, "LAK, whole hole": 1.4}, {"member": "cell 5, site 72, O 143 (In2Zn)", "r²SCAN, whole hole": 1.23, "r²SCAN, half a hole": 1.66, "LAK, whole hole": 1.3}, {"member": "cell 5, site 93, O 104 (In2Zn)", "r²SCAN, whole hole": 0.83, "r²SCAN, half a hole": 1.34, "LAK, whole hole": 0.84}, {"member": "cell 6, site 104, O 98 (InZn)", "note": "Its form leaves a lasting rearrangement of the film. Its form lies over another that a wider search found at its site.", "r²SCAN, whole hole": 1.02, "r²SCAN, half a hole": 1.53, "LAK, whole hole": 1.05}, {"member": "cell 6, site 104, from a later search, O 98 (InZn)", "note": "Its form leaves a lasting rearrangement of the film.", "r²SCAN, whole hole": 1.01, "r²SCAN, half a hole": 1.51, "LAK, whole hole": 1.05}, {"member": "cell 6, site 133, O 87 (InZn2)", "note": "Its form leaves a lasting rearrangement of the film.", "r²SCAN, whole hole": 1.27, "r²SCAN, half a hole": 1.75, "LAK, whole hole": 1.32}, {"member": "cell 6, site 146, O 150 (InZn2)", "r²SCAN, whole hole": 0.75, "r²SCAN, half a hole": 1.26, "LAK, whole hole": 0.8}, {"member": "cell 6, site 74, O 85 (InZn2)"}, {"member": "cell 7, site 129, O 142 (Zn3)", "r²SCAN, whole hole": 0.8, "r²SCAN, half a hole": 1.16, "LAK, whole hole": 0.82}, {"member": "cell 7, site 131, O 86 (In3)", "note": "Its form lies over another that a wider search found at its site.", "r²SCAN, whole hole": 0.94, "r²SCAN, half a hole": 1.44, "LAK, whole hole": 0.95}, {"member": "cell 7, site 83, O 76 (InZn2)", "r²SCAN, whole hole": 0.98, "r²SCAN, half a hole": 1.56, "LAK, whole hole": 0.95}, {"member": "cell 7, site 93, O 109 (InZn2)", "note": "Its form lies over another that a wider search found at its site.", "r²SCAN, whole hole": 0.83, "r²SCAN, half a hole": 1.21, "LAK, whole hole": 0.88}]}]}